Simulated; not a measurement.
{"material": "amorphous SiO₂/largely crystalline HfO₂ with an oxide layer of 75% Pm and 25% Lu", "family": "dipole layers between amorphous silica and largely crystalline hafnia", "design": {"dopant": "Pm", "codopant": "Lu", "share": 25}, "added_cations_1e14_per_cm2": {"Lu": 1.81, "Pm": 5.44}, "method": "Learned potentials made this structure. NEP89 quenched the two films, and PET-MAD relaxed them, and then, with every mass set to 25 u, melted the middle of the stack at 5000 K, held it at 3200 K for 4.5 ps, cooled it to 1400 K in 9 ps and then to 100 K, and relaxed it. r²SCAN in our DFT code at 500 eV (PAW, Γ point, dipole correction) then relaxed it for up to 12 steps, towards 0.12 eV/Å. Atoms tagged 0 stayed where the potentials put them, and those tagged 2 moved as one body. The undoped stacks' and crystalline oxides' values were calculated beforehand in our DFT code, with the same PAW files. A threshold shift is the vacuum step of a blank, which is the same stack with a layer of HfO₂, less this stack's. The learned potential is poor for open 4f shells, so it melted La in place of Pm, and only the DFT relaxation tells the two apart. There Pm is trivalent, with its 4f electrons held in the core, so their levels are left out of the gap.", "check_against_measurements": "This method missed its check: for six elements, differences between mean shifts were 0.32 V off, where 0.25 was allowed and predicting no change gives 0.44. That supports a large change's direction, and not its size. The other quantities are unchecked. No measured shift was compared for Lu. No measured shift was compared for Pm.", "limits": "There is no silicon channel, gate metal or fixed charge, and the layer was put at the interface by hand. The potentials have no explicit long-range electrostatics. PET-MAD's energies favour large dipoles more than r²SCAN's do, so it probably exaggerates differences between layers. The slab's free faces can set its gap. The melt's height is fixed by an assumed volume for each oxide, which the added thickness mostly repeats.", "note": "This is one small glass. Its step scatters from glass to glass by 0.6 to 1.2 V, depending on the layer, so only the mean of many is a prediction. A state's shares are as our DFT code divides it among the atoms, and another division would give other shares.", "caution": "Some of these results are doubtful; see the notes after them.", "zero_of_the_shifts": "The blank only adds HfO₂ to HfO₂, which should shift nothing, yet its vacuum step lies 0.26 ± 0.05 V from that of the stack with no layer, for an unknown cause. So the zero of these shifts is unsure by about that much, and those from the blank were mostly more negative than the measured ones.", "threshold_shift_of_all_cells_V": {"mean": -0.465, "standard_error": 0.071, "cells": 128, "mean_from_the_stack_with_no_layer": -0.201}, "r2SCAN": {"vacuum_step_hafnia_less_silica_eV": -1.857, "slab_gap_eV": 3.929, "highest_filled_state_shares": {"O": 0.92, "Si": 0.03, "Hf": 0.0, "Lu": 0.03, "Pm": 0.01}, "lowest_empty_state_shares": {"O": 0.41, "Si": 0.0, "Hf": 0.59, "Lu": 0.0, "Pm": 0.0}, "threshold_shift_V": 0.197, "largest_force_left_eV_per_angstrom": 0.061, "dopants": {"Lu": {"effective_coordination_number": 5.21, "oxygen_bond_angstrom": 2.183, "share_of_its_oxygens_on_Si": 0.27, "share_of_its_oxygens_on_Hf": 0.55}, "Pm": {"effective_coordination_number": 5.35, "oxygen_bond_angstrom": 2.376, "share_of_its_oxygens_on_Si": 0.39, "share_of_its_oxygens_on_Hf": 0.52}}, "Si_O_Si_bridges": 44, "oxygens_on_one_Si": 8, "O_O_bonds": 0}, "structure_from_the_learned_potentials": {"cell_angstrom": [10.5, 10.5, 29.0], "elements": "O O O O O O Si O O O O Si O Si O O O O O O Si Si O O O Si O O Si Si O O Si O O O Si Si O O O Si O Si O Si O O O O O Si Si Si O O Si Si O Si O Si O Si O O O Si O O O Si O Hf Hf O O Hf O Hf Hf O O Hf O O Hf O O O O O Hf Hf Hf O O O O O O Hf O Hf O O O Hf O Hf O Hf Hf Hf O O Hf O O O O O O Hf O O O O O O O O Hf O O O Hf Hf O O Hf Hf O O O O Lu O Pm Pm Pm O O O O Pm Pm Pm O O O O Lu O", "tags": "01110010100100101010101110010100001011001011010001100111001001001101110112221122112222222111111122212222122211122111112121111222112112212122211111111111111111111111", "positions_angstrom": [[5.513, 0.102, 5.386], [9.46, 0.852, 9.699], [1.614, 3.138, 13.563], [6.439, 7.31, 10.182], [1.048, 9.253, 6.149], [4.401, 6.578, 8.274], [4.371, 3.483, 9.509], [0.268, 1.223, 5.344], [7.156, 2.48, 11.631], [9.171, 1.807, 7.331], [7.974, 6.078, 5.216], [6.083, 1.477, 11.035], [6.774, 4.021, 6.195], [9.333, 6.546, 7.958], [8.277, 10.426, 12.138], [2.059, 8.61, 8.463], [9.632, 8.979, 10.398], [5.366, 3.629, 8.276], [9.476, 6.463, 9.533], [2.837, 3.448, 8.836], [5.131, 7.655, 9.243], [8.251, 4.642, 5.995], [4.588, 4.768, 10.467], [8.8, 7.043, 11.823], [1.633, 6.444, 16.102], [6.03, 10.327, 8.4], [4.247, 4.987, 6.232], [6.47, 0.35, 9.859], [10.263, 1.562, 8.483], [2.298, 8.365, 10.038], [8.074, 7.434, 7.403], [4.642, 2.486, 5.977], [9.298, 1.867, 5.711], [9.106, 3.44, 5.273], [0.201, 0.447, 11.951], [2.879, 0.58, 5.885], [6.876, 9.992, 12.905], [0.705, 4.219, 12.734], [4.71, 0.629, 7.859], [7.489, 8.835, 5.29], [5.682, 0.429, 12.29], [4.408, 0.924, 6.269], [1.126, 7.404, 10.74], [1.824, 0.513, 11.612], [7.22, 0.104, 7.346], [4.891, 5.105, 12.02], [5.75, 8.758, 8.163], [9.016, 5.047, 7.384], [2.831, 7.26, 6.329], [2.068, 1.899, 10.85], [2.101, 9.826, 10.619], [1.318, 0.357, 6.265], [1.547, 7.996, 7.055], [1.62, 3.209, 9.982], [3.867, 6.172, 12.542], [1.243, 4.292, 11.148], [7.268, 7.373, 5.97], [4.265, 6.544, 6.652], [6.668, 8.363, 12.617], [5.257, 3.793, 6.664], [1.049, 0.831, 7.802], [7.136, 7.121, 11.646], [5.643, 7.14, 6.01], [7.098, 10.354, 5.734], [4.743, 2.182, 10.415], [3.889, 8.049, 10.235], [0.276, 7.023, 7.338], [9.447, 10.446, 11.014], [6.477, 5.739, 12.21], [0.303, 2.953, 9.103], [8.124, 0.929, 5.072], [9.975, 7.44, 10.702], [0.617, 8.733, 14.322], [0.449, 1.934, 23.497], [0.449, 7.188, 23.495], [5.702, 3.087, 23.918], [1.748, 7.088, 19.743], [7.409, 5.518, 19.482], [9.203, 8.338, 23.92], [9.2, 9.774, 22.391], [0.326, 0.52, 19.758], [9.319, 5.421, 20.146], [2.194, 8.336, 23.921], [7.449, 7.19, 23.5], [7.448, 0.684, 21.91], [3.948, 0.684, 21.908], [2.199, 4.523, 22.398], [5.7, 8.338, 23.928], [9.2, 5.896, 23.868], [0.121, 3.857, 17.824], [2.315, 1.919, 19.172], [0.339, 0.974, 17.805], [6.116, 8.236, 18.654], [2.418, 0.893, 17.098], [7.138, 1.163, 19.807], [0.887, 5.662, 13.465], [7.452, 3.41, 22.104], [3.949, 5.936, 21.913], [0.452, 5.927, 21.916], [2.171, 9.292, 16.85], [0.451, 3.401, 22.106], [3.948, 7.186, 23.5], [5.696, 0.646, 23.865], [2.198, 9.771, 22.39], [5.535, 5.085, 20.194], [0.449, 8.651, 22.097], [2.202, 5.894, 23.87], [5.701, 4.527, 22.394], [3.697, 8.021, 14.653], [2.019, 7.503, 17.708], [7.871, 7.516, 19.47], [5.699, 9.775, 22.396], [9.203, 4.525, 22.397], [10.152, 7.287, 19.903], [5.476, 2.161, 19.878], [4.747, 5.419, 15.38], [3.934, 0.825, 19.824], [5.861, 9.964, 20.098], [2.197, 3.083, 23.926], [5.812, 2.565, 15.444], [3.95, 3.409, 22.109], [7.651, 3.88, 18.277], [2.352, 4.504, 20.278], [3.653, 6.077, 19.89], [1.508, 0.923, 15.309], [9.198, 0.644, 23.864], [3.95, 8.658, 22.111], [0.448, 0.677, 21.912], [9.646, 9.467, 20.18], [7.41, 1.067, 17.858], [7.448, 5.937, 21.916], [4.269, 0.424, 17.949], [2.396, 9.506, 14.71], [9.2, 3.086, 23.923], [5.697, 5.896, 23.868], [6.319, 8.932, 16.895], [7.45, 1.94, 23.493], [9.097, 2.554, 17.685], [7.448, 8.658, 22.109], [2.198, 0.641, 23.862], [3.948, 1.936, 23.494], [1.961, 3.799, 18.388], [10.496, 7.504, 17.978], [7.896, 5.981, 14.787], [6.29, 6.304, 17.861], [8.854, 2.517, 15.704], [5.966, 0.507, 16.247], [4.155, 7.769, 18.87], [5.316, 4.122, 17.138], [7.364, 3.787, 13.724], [10.077, 6.859, 15.059], [9.148, 1.783, 19.768], [2.615, 0.287, 12.98], [9.696, 3.624, 12.949], [2.18, 10.107, 20.249], [3.712, 2.237, 14.131], [10.212, 1.542, 14.204], [6.049, 7.322, 15.159], [6.976, 10.128, 14.487], [2.984, 2.881, 16.816], [5.022, 3.784, 12.932], [3.218, 5.386, 18.02], [2.942, 6.07, 14.404], [3.939, 0.354, 15.439]]}, "structure_after_r2SCAN": {"cell_angstrom": [10.5, 10.5, 29.0], "elements": "O O O O O O Si O O O O Si O Si O O O O O O Si Si O O O Si O O Si Si O O Si O O O Si Si O O O Si O Si O Si O O O O O Si Si Si O O Si Si O Si O Si O Si O O O Si O O O Si O Hf Hf O O Hf O Hf Hf O O Hf O O Hf O O O O O Hf Hf Hf O O O O O O Hf O Hf O O O Hf O Hf O Hf Hf Hf O O Hf O O O O O O Hf O O O O O O O O Hf O O O Hf Hf O O Hf Hf O O O O Lu O Pm Pm Pm O O O O Pm Pm Pm O O O O Lu O", "tags": "01110010100100101010101110010100001011001011010001100111001001001101110112221122112222222111111122212222122211122111112121111222112112212122211111111111111111111111", "positions_angstrom": [[5.513, 0.102, 5.386], [9.473, 0.879, 9.718], [1.558, 3.339, 13.481], [6.441, 7.307, 10.177], [1.048, 9.253, 6.149], [4.401, 6.578, 8.274], [4.365, 3.465, 9.502], [0.268, 1.223, 5.344], [7.101, 2.424, 11.759], [9.171, 1.807, 7.331], [7.974, 6.078, 5.216], [6.059, 1.449, 11.05], [6.774, 4.021, 6.195], [9.333, 6.546, 7.958], [8.258, 10.352, 12.1], [2.059, 8.61, 8.463], [9.678, 8.993, 10.364], [5.366, 3.629, 8.276], [9.476, 6.473, 9.533], [2.837, 3.448, 8.836], [5.129, 7.661, 9.241], [8.251, 4.642, 5.995], [4.58, 4.763, 10.433], [8.8, 7.075, 11.812], [1.468, 6.508, 15.93], [6.03, 10.327, 8.4], [4.247, 4.987, 6.232], [6.503, 0.391, 9.832], [10.263, 1.562, 8.483], [2.304, 8.388, 10.037], [8.074, 7.434, 7.403], [4.642, 2.486, 5.977], [9.298, 1.867, 5.711], [9.106, 3.44, 5.273], [0.184, 0.484, 11.966], [2.879, 0.58, 5.885], [6.844, 9.939, 12.852], [0.646, 4.374, 12.594], [4.71, 0.629, 7.859], [7.489, 8.835, 5.29], [5.638, 0.312, 12.198], [4.408, 0.924, 6.269], [1.141, 7.417, 10.729], [1.806, 0.581, 11.56], [7.22, 0.104, 7.346], [4.877, 5.114, 11.977], [5.75, 8.758, 8.163], [9.016, 5.047, 7.384], [2.831, 7.26, 6.329], [1.976, 1.958, 10.784], [2.084, 9.85, 10.624], [1.318, 0.357, 6.265], [1.547, 7.996, 7.055], [1.579, 3.268, 9.909], [3.88, 6.238, 12.433], [1.204, 4.39, 11.031], [7.268, 7.373, 5.97], [4.265, 6.544, 6.652], [6.639, 8.296, 12.638], [5.257, 3.793, 6.664], [1.049, 0.831, 7.802], [7.133, 7.088, 11.639], [5.643, 7.14, 6.01], [7.098, 10.354, 5.734], [4.733, 2.172, 10.417], [3.897, 8.092, 10.226], [0.276, 7.023, 7.338], [9.448, 10.439, 11.01], [6.49, 5.676, 12.153], [0.273, 2.996, 9.028], [8.124, 0.929, 5.072], [9.993, 7.452, 10.692], [0.679, 8.783, 14.098], [0.33, 2.092, 23.278], [0.33, 7.347, 23.276], [5.583, 3.245, 23.7], [1.6, 7.21, 19.504], [7.292, 5.64, 19.22], [9.084, 8.497, 23.701], [9.081, 9.932, 22.172], [0.193, 0.684, 19.544], [9.194, 5.555, 19.902], [2.075, 8.494, 23.702], [7.33, 7.348, 23.281], [7.33, 0.843, 21.692], [3.829, 0.843, 21.69], [2.08, 4.681, 22.18], [5.58, 8.496, 23.709], [9.08, 6.054, 23.65], [0.014, 3.944, 17.578], [2.19, 2.077, 18.938], [0.203, 1.092, 17.592], [5.985, 8.385, 18.502], [2.304, 1.004, 16.913], [7.036, 1.318, 19.6], [0.823, 5.845, 13.253], [7.334, 3.569, 21.885], [3.83, 6.094, 21.694], [0.333, 6.086, 21.697], [2.083, 9.428, 16.664], [0.332, 3.56, 21.887], [3.83, 7.345, 23.281], [5.577, 0.805, 23.646], [2.079, 9.93, 22.171], [5.425, 5.238, 19.961], [0.33, 8.81, 21.878], [2.083, 6.052, 23.651], [5.582, 4.685, 22.175], [3.714, 8.165, 14.561], [1.859, 7.635, 17.486], [7.758, 7.641, 19.252], [5.58, 9.933, 22.177], [9.084, 4.683, 22.179], [10.0, 7.439, 19.66], [5.374, 2.321, 19.662], [4.685, 5.55, 15.233], [3.812, 1.013, 19.615], [5.759, 10.113, 19.904], [2.078, 3.242, 23.708], [5.742, 2.727, 15.356], [3.83, 3.568, 21.89], [7.503, 3.991, 18.009], [2.222, 4.638, 20.047], [3.526, 6.211, 19.667], [1.43, 1.076, 15.127], [9.079, 0.802, 23.645], [3.831, 8.816, 21.892], [0.33, 0.836, 21.693], [9.506, 9.635, 19.975], [7.339, 1.171, 17.666], [7.329, 6.095, 21.697], [4.175, 0.551, 17.779], [2.393, 9.643, 14.531], [9.08, 3.244, 23.705], [5.578, 6.054, 23.649], [6.178, 9.055, 16.756], [7.33, 2.099, 23.274], [8.97, 2.663, 17.429], [7.329, 8.816, 21.89], [2.079, 0.8, 23.643], [3.829, 2.095, 23.276], [1.853, 3.946, 18.146], [10.348, 7.701, 17.753], [7.858, 6.092, 14.684], [6.188, 6.438, 17.613], [8.732, 2.603, 15.439], [5.889, 0.626, 16.077], [4.043, 7.902, 18.696], [5.177, 4.281, 16.969], [7.256, 3.84, 13.709], [10.029, 6.959, 14.752], [9.036, 1.956, 19.555], [2.664, 0.489, 12.896], [9.642, 3.781, 12.831], [2.057, 10.284, 20.035], [3.579, 2.427, 14.155], [10.226, 1.822, 13.983], [6.041, 7.385, 15.146], [6.919, 10.123, 14.425], [2.938, 3.025, 16.599], [4.941, 3.812, 12.915], [3.152, 5.504, 17.802], [2.907, 6.256, 14.267], [3.858, 0.514, 15.316]]}, "notes_on_the_results": {"known_limit": "Where our DFT code holds a lanthanide's 4f shell in the core, it uses pslibrary's PAW files with an added f projector. That projector was set by agreement with VASP, so a repeat in VASP isn't wholly independent. "}, "run_times": ["melt and quench of 2 cells with the learned potential PET-MAD, 64 runs (164 atoms): 3,929 to 6,379 s each on 4 vCPUs (AMD EPYC).", "r²SCAN relaxation in our DFT code, 128 runs (164 atoms): 197 to 1,053 s each on 16 vCPUs (AMD EPYC, Intel Xeon).", "HSE06 single point in our DFT code, 4 runs (164 atoms): 778 to 956 s each on 16 vCPUs (AMD EPYC, Intel Xeon)."]}